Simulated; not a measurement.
{"formula": "Ca3Cr2Si3O12", "space_group": "Ia-3d", "property": "the elastic constants, and the bulk, shear and Young's moduli", "method": {"name": "small strains, starting from the crystal as relaxed in vdW-DF3-opt2", "program": "VASP 6.6.1", "run_in": "vdW-DF3-opt2", "as_run": ["VASP strained the relaxed crystal, in vdW-DF3-opt2."], "in_general": "The cell is strained slightly along each independent direction, its atoms are relaxed, and the elastic constants are read from the stresses, in the ground state's own method and magnetic order. The moduli are Hill's means for a dense polycrystal at 0 K. They say how a perfect crystal gives at first, and nothing of when it yields or breaks. Our DFT code, VASP or ABINIT gives the forces and stresses, and our own scripts fit the constants to them. Outside our DFT code they also relax the atoms, and they correct VASP's stress for its cutoff."}, "notes": ["VASP strained the relaxed crystal, in vdW-DF3-opt2."], "values": {"bulk_modulus_in_GPa": 155, "shear_modulus_in_GPa": 89, "Young's_modulus_in_GPa": 225}, "structure": {"cell": {"a": 12.008}, "sites": [["Ca", "24c", 0.125, 0, 0.25], ["Cr", "16a", 0, 0, 0], ["Si", "24d", 0.375, 0, 0.25], ["O", "96h", 0.0387, 0.0486, 0.6541]], "relaxed_in": "vdW-DF3-opt2", "starting_structure": "a measured one from the Crystallography Open Database"}, "notes_on_the_results": {"notes": ["Elastic constants in GPa (atoms relaxed under strains of about 1%): C₁₁ = 295, C₁₂ = 85.2, C₄₄ = 80.2.", "A polycrystal, by Hill's mean: bulk modulus 155 GPa, shear modulus 89.2 GPa, Young's modulus 225 GPa, Poisson's ratio 0.26."]}, "run_times": {"this_calculation": ["The learned potential PET-OMat, finite-difference Hessian to precondition DFT's relaxation, 3 runs (80 atoms): 19 to 29 s each on 4 vCPUs (AMD EPYC), summing to 76 s.", "VASP, vdW-DF3-opt2 relaxation in a fixed cell for the elastic constants, 3 runs (80 atoms, 3×3×3 k-mesh, spin-polarised): from 23 min (2 steps) to 69 min (3 steps) on 32 vCPUs (AMD EPYC), summing to 2.4 h.", "Together these used 76 vCPU-hours."]}}